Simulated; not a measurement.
{"series": "Permittivity and gap: rutile TiO₂ with 2 Al for Ti and 1 O vacancy in 8 formula units, in the lowest arrangement found, as a (hkl) film strained 50% of the way to the lattice of MoO₂", "what_changes": "the film's plane", "about": "These values are gathered from the members' own records, and the series may have further members that aren't given here. A pair of members is compared in the methods that have both. The methods disagree on it if two put it in opposite orders, each by more than any stated margin, and it's otherwise too close to tell if one is within that margin. Signs are counted likewise. A percentage is null where the mean size is within the margin. Agreement between methods doesn't show that they're right.", "quantities": [{"quantity": "1000 over the static permittivity normal to the film", "methods_and_checks": ["DFT in VASP at 0 K, in small ordered cells, from structures that the learned potential PET-MAD proposed. Each functional has its own relaxations. A ferroelectric cell's permittivity is that of one frozen domain. So a dopant or strain that makes it more polar can lower it here, and yet raise it at room temperature, by bringing the Curie point nearer. No such permittivity has a check against measurements. Of the checks against measurements that bear on such cells, r²SCAN+rVV10 passed 1 and missed 4, as the members' records say. It missed the check of changes with doping and alloying. A doped cell is one arrangement in one shape of cell, either of which can decide the sign of a change. Undoped rutile TiO₂ is much too soft here. Its permittivity in r²SCAN+rVV10 is about 270 along a and 440 along c, against a measured 90 and 167 at room temperature, and 115 and 251 at 4 K (Samara and Peercy). So it probably turns polar too readily with strain or dopants. In PBEsol even the stress-free crystal distorts, by its vibration at (½, ½, ¼), which the real one doesn't."], "members": [{"member": "(101)", "note": "As the cell repeats, its added Al atoms form endless sheets of sites under 4.7 Å apart. By formal charges, its ions' shifts give a polarisation in µC/cm² of 16.1 in r²SCAN+rVV10, 17.1 in PBEsol and 15 in the LDA. Since the film keeps the shear of its dopants' order, lengths in its plane differ by up to 1.3% in r²SCAN+rVV10 from those of an unsheared film on that electrode, whose permittivity could differ by tens of percent. Its own record lists a doubt.", "r²SCAN+rVV10": 16.1, "PBEsol": 14.0, "LDA": 16.2}, {"member": "(110)", "note": "As the cell repeats, its added Al atoms form endless sheets of sites under 4.7 Å apart. By formal charges, its ions' shifts give a polarisation in µC/cm² of 9.1 in r²SCAN+rVV10, 10.7 in PBEsol and 7.6 in the LDA. Since the film keeps the shear of its dopants' order, lengths in its plane differ by up to 1.5% in r²SCAN+rVV10 from those of an unsheared film on that electrode, whose permittivity could differ by tens of percent. Its own record lists a doubt.", "r²SCAN+rVV10": 26.0, "PBEsol": 29.9, "LDA": 19.3}], "agreement": {"margin": 0.4, "all methods": {"on_each_member's_sign": {"agree": 2, "disagree": 0}, "on_each_pair's_order": {"agree": 1, "disagree": 0}}, "PBEsol against r²SCAN+rVV10": {"on_each_member's_sign": {"agree": 2, "disagree": 0}, "on_each_pair's_order": {"agree": 1, "disagree": 0}, "mean_difference": 0.9, "mean_absolute_difference_as_percent_of_the_mean_size": 14.3, "mean_absolute_difference_in_changes_between_members_as_percent_of_their_mean_size": 60.6}, "LDA against r²SCAN+rVV10": {"on_each_member's_sign": {"agree": 2, "disagree": 0}, "on_each_pair's_order": {"agree": 1, "disagree": 0}, "mean_difference": -3.3, "mean_absolute_difference_as_percent_of_the_mean_size": 16.2, "mean_absolute_difference_in_changes_between_members_as_percent_of_their_mean_size": 68.7}}}, {"quantity": "1000 over the mean static permittivity", "methods_and_checks": ["DFT in VASP at 0 K, in small ordered cells, from structures that the learned potential PET-MAD proposed. Each functional has its own relaxations. A ferroelectric cell's permittivity is that of one frozen domain. So a dopant or strain that makes it more polar can lower it here, and yet raise it at room temperature, by bringing the Curie point nearer. No such permittivity has a check against measurements. Of the checks against measurements that bear on such cells, r²SCAN+rVV10 passed 1 and missed 4, as the members' records say. It missed the check of changes with doping and alloying. A doped cell is one arrangement in one shape of cell, either of which can decide the sign of a change. Undoped rutile TiO₂ is much too soft here. Its permittivity in r²SCAN+rVV10 is about 270 along a and 440 along c, against a measured 90 and 167 at room temperature, and 115 and 251 at 4 K (Samara and Peercy). So it probably turns polar too readily with strain or dopants. In PBEsol even the stress-free crystal distorts, by its vibration at (½, ½, ¼), which the real one doesn't."], "members": [{"member": "(101)", "note": "As the cell repeats, its added Al atoms form endless sheets of sites under 4.7 Å apart. By formal charges, its ions' shifts give a polarisation in µC/cm² of 16.1 in r²SCAN+rVV10, 17.1 in PBEsol and 15 in the LDA. Since the film keeps the shear of its dopants' order, lengths in its plane differ by up to 1.3% in r²SCAN+rVV10 from those of an unsheared film on that electrode, whose permittivity could differ by tens of percent. Its own record lists a doubt.", "r²SCAN+rVV10": 22.2, "PBEsol": 20.1, "LDA": 21.9}, {"member": "(110)", "note": "As the cell repeats, its added Al atoms form endless sheets of sites under 4.7 Å apart. By formal charges, its ions' shifts give a polarisation in µC/cm² of 9.1 in r²SCAN+rVV10, 10.7 in PBEsol and 7.6 in the LDA. Since the film keeps the shear of its dopants' order, lengths in its plane differ by up to 1.5% in r²SCAN+rVV10 from those of an unsheared film on that electrode, whose permittivity could differ by tens of percent. Its own record lists a doubt.", "r²SCAN+rVV10": 16.5, "PBEsol": 15.5, "LDA": 15.2}], "agreement": {"margin": 0.4, "all methods": {"on_each_member's_sign": {"agree": 2, "disagree": 0}, "on_each_pair's_order": {"agree": 1, "disagree": 0}}, "PBEsol against r²SCAN+rVV10": {"on_each_member's_sign": {"agree": 2, "disagree": 0}, "on_each_pair's_order": {"agree": 1, "disagree": 0}, "mean_difference": -1.55, "mean_absolute_difference_as_percent_of_the_mean_size": 8.0, "mean_absolute_difference_in_changes_between_members_as_percent_of_their_mean_size": 19.3}, "LDA against r²SCAN+rVV10": {"on_each_member's_sign": {"agree": 2, "disagree": 0}, "on_each_pair's_order": {"agree": 1, "disagree": 0}, "mean_difference": -0.8, "mean_absolute_difference_as_percent_of_the_mean_size": 4.1, "mean_absolute_difference_in_changes_between_members_as_percent_of_their_mean_size": 17.5}}}, {"quantity": "the permittivity between fields of ±1 MV/cm normal to the film", "methods_and_checks": ["DFT in VASP at 0 K, in small ordered cells, from structures that the learned potential PET-MAD proposed. Each functional has its own relaxations. Of the checks against measurements that bear on such cells, r²SCAN+rVV10 passed none and missed 1, as the members' records say. A doped cell is one arrangement in one shape of cell, either of which can decide the sign of a change."], "members": [{"member": "(101)", "note": "As the cell repeats, its added Al atoms form endless sheets of sites under 4.7 Å apart. Since the film keeps the shear of its dopants' order, lengths in its plane differ by up to 1.3% in r²SCAN+rVV10 from those of an unsheared film on that electrode, whose permittivity could differ by tens of percent. Its own record lists a doubt.", "r²SCAN+rVV10": 61.4, "PBEsol": 70.1, "LDA": 60.6}, {"member": "(110)", "note": "As the cell repeats, its added Al atoms form endless sheets of sites under 4.7 Å apart. Since the film keeps the shear of its dopants' order, lengths in its plane differ by up to 1.5% in r²SCAN+rVV10 from those of an unsheared film on that electrode, whose permittivity could differ by tens of percent. Its own record lists a doubt.", "r²SCAN+rVV10": 42.2, "PBEsol": 34.8, "LDA": 132.0}], "agreement": {"margin": 1.8, "all methods": {"on_each_member's_sign": {"agree": 2, "disagree": 0}, "on_each_pair's_order": {"agree": 0, "disagree": 1}}, "PBEsol against r²SCAN+rVV10": {"on_each_member's_sign": {"agree": 2, "disagree": 0}, "on_each_pair's_order": {"agree": 1, "disagree": 0}, "mean_difference": 0.65, "mean_absolute_difference_as_percent_of_the_mean_size": 15.5, "mean_absolute_difference_in_changes_between_members_as_percent_of_their_mean_size": 83.9}, "LDA against r²SCAN+rVV10": {"on_each_member's_sign": {"agree": 2, "disagree": 0}, "on_each_pair's_order": {"agree": 0, "disagree": 1}, "mean_difference": 44.5, "mean_absolute_difference_as_percent_of_the_mean_size": 87.5, "mean_absolute_difference_in_changes_between_members_as_percent_of_their_mean_size": 471.9}}}, {"quantity": "the gap, in eV", "methods_and_checks": ["DFT in VASP at 0 K, in small ordered cells, from structures that the learned potential PET-MAD proposed. Each functional has its own relaxations, but for the hybrids and any G₀W₀, which are on the r²SCAN+rVV10 structures. Of the checks against measurements that bear on such cells, HSE06 passed 1 and missed none, as the members' records say. A doped cell is one arrangement in one shape of cell, either of which can decide the sign of a change."], "members": [{"member": "(101)", "note": "As the cell repeats, its added Al atoms form endless sheets of sites under 4.7 Å apart. Since the film keeps the shear of its dopants' order, lengths in its plane differ by up to 1.3% in r²SCAN+rVV10 from those of an unsheared film on that electrode, whose permittivity could differ by tens of percent. Its own record lists a doubt.", "r²SCAN+rVV10": 2.56, "PBEsol": 2.18, "LDA": 2.13, "HSE06": 3.78, "dielectric-dependent hybrid": 3.82}, {"member": "(110)", "note": "As the cell repeats, its added Al atoms form endless sheets of sites under 4.7 Å apart. Since the film keeps the shear of its dopants' order, lengths in its plane differ by up to 1.5% in r²SCAN+rVV10 from those of an unsheared film on that electrode, whose permittivity could differ by tens of percent. Its own record lists a doubt.", "r²SCAN+rVV10": 2.56, "PBEsol": 2.17, "LDA": 2.12, "HSE06": 3.77, "dielectric-dependent hybrid": 3.75}], "agreement": {"margin": 0.02, "all methods": {"on_each_member's_sign": {"agree": 2, "disagree": 0}, "on_each_pair's_order": {"agree": 0, "disagree": 0, "too_close_to_tell": 1}}, "PBEsol against r²SCAN+rVV10": {"on_each_member's_sign": {"agree": 2, "disagree": 0}, "on_each_pair's_order": {"agree": 0, "disagree": 0, "too_close_to_tell": 1}, "mean_difference": -0.385, "mean_absolute_difference_as_percent_of_the_mean_size": 15.0, "mean_absolute_difference_in_changes_between_members_as_percent_of_their_mean_size": null}, "LDA against r²SCAN+rVV10": {"on_each_member's_sign": {"agree": 2, "disagree": 0}, "on_each_pair's_order": {"agree": 0, "disagree": 0, "too_close_to_tell": 1}, "mean_difference": -0.435, "mean_absolute_difference_as_percent_of_the_mean_size": 17.0, "mean_absolute_difference_in_changes_between_members_as_percent_of_their_mean_size": null}, "HSE06 against r²SCAN+rVV10": {"on_each_member's_sign": {"agree": 2, "disagree": 0}, "on_each_pair's_order": {"agree": 0, "disagree": 0, "too_close_to_tell": 1}, "mean_difference": 1.21, "mean_absolute_difference_as_percent_of_the_mean_size": 47.5, "mean_absolute_difference_in_changes_between_members_as_percent_of_their_mean_size": null}, "dielectric-dependent hybrid against r²SCAN+rVV10": {"on_each_member's_sign": {"agree": 2, "disagree": 0}, "on_each_pair's_order": {"agree": 0, "disagree": 0, "too_close_to_tell": 1}, "mean_difference": 1.22, "mean_absolute_difference_as_percent_of_the_mean_size": 47.9, "mean_absolute_difference_in_changes_between_members_as_percent_of_their_mean_size": null}}}]}